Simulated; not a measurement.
{"formula": "LaCuTeS", "space_group": "P2_1/c", "property": "Bader charges", "method": {"name": "r²SCAN, with Bader's analysis of the density", "program": "our DFT code", "known_error": "In our tests on over 100 crystals, our DFT code's and VASP's mean charges of an element differed by 0.01 e in the median, and by about 0.3 e at most, in perchlorates, where our DFT code's match a calculation with all the electrons."}, "notes": ["A Bader charge is not an oxidation state: in a salt it's usually smaller, and in an alloy it also counts how the atoms share the space.", "Our own script averages the atoms' charges, and gives any maximum of the density on a bond between two like atoms of a non-metal or metalloid to those atoms.", "The values leave out spin–orbit coupling.", "The remaining notes are on the crystal's structure and ground state.", "r²SCAN puts Cu's and Ag's filled d levels too high, so such a compound's gap is typically 0.6 to 1.1 eV too narrow, and can close.", "With spin–orbit coupling a gap in r²SCAN is usually too narrow, so it needn't be nearer the real one than the gap without."], "structure": {"cell": {"a": 6.514, "b": 7.792, "c": 7.513, "beta": 94.69}, "sites": [["La", "4e", 0.1427, 0.0292, 0.2765], ["Cu", "4e", 0.4289, 0.6541, 0.4564], ["Te", "4e", 0.3805, 0.1088, 0.7229], ["S", "4e", 0.0947, 0.7277, 0.4999]], "relaxed_in": "r²SCAN", "starting_structure": "a measured one from the Crystallography Open Database"}, "values": {"mean_charges_e": {"La": 1.82, "Cu": 0.25, "Te": -0.85, "S": -1.22}, "mean_basin_volumes_Å3": {"La": 21.3, "Cu": 14.6, "Te": 33.9, "S": 25.3}}, "ground_state": {"method": "r²SCAN", "program": "our DFT code", "energy_above_hull_meV_per_atom": 0, "magnetic_order": "none"}, "run_times": {"this_property": ["Our DFT code, r²SCAN single point with Bader charges (16 atoms, 112 k-points): 28 s on 16 vCPUs (Intel Xeon)."]}}